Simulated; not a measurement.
{"formula": "BaEu2PtO5", "space_group": "P-4b2", "property": "Mössbauer parameters", "of": {"nucleus": "151Eu"}, "method": {"name": "r²SCAN", "program": "dft", "known_error": "In our tests its isomer shifts missed 26 measured ones by 1.3 mm/s on average, of a range of 14."}, "notes": ["The parameters are for atoms at rest. Velocities are for the γ ray of 21.54 keV. The coupling is eQVzz, for the ground level's tabulated quadrupole moment Q of +903 mb (Stone, IAEA, INDC(NDS)-0833, 2021).", "The isomer shift is against EuF₃, from the density at the nucleus by a straight line that is fitted to the measured shifts of 26 sites. It spreads the shifts of Eu(II) about half as widely again as they are measured. For Eu(III) it has held only in oxides and a fluoride. Beside Cl and Br, r²SCAN left that ion partly divalent, and its shift 4 mm/s too low. We haven't compared this nucleus's calculated couplings with measured ones.", "Spin–orbit coupling is left out, which can move the gradients at and beside Eu and Pt. In our tests it moved some heavy elements' by next to nothing, and Bi's in Bi₂Se₃ by over half.", "The gradients are those of the magnetic state, whose order, uneven filling of the orbitals or slight distortion can give a site a gradient or an asymmetry that the structure's symmetry forbids.", "In a metal, Eu that is really trivalent or of intermediate valence can come out too nearly divalent, with a shift that is several mm/s too low.", "The remaining notes are on the crystal's structure and ground state.", "r²SCAN can make the volume of a compound of divalent Eu 5% too small. It also binds trivalent Eu too weakly, by about 0.6 eV for each Eu atom beyond its usual error, in our test against measurement.", "r²SCAN can choose the wrong magnetic order in a metal."], "caution": "The crystal's structure or ground state is in some doubt; see the notes after the results.", "values": {"sites": {"Eu": {"isomer_shift_mm_per_s": -1.3, "quadrupole_coupling_mm_per_s": null}}}, "structure": {"cell": {"a": 6.7, "c": 5.905}, "sites": [["Ba", "2a", 0, 0, 0], ["Eu", "4h", 0.1767, 0.6767, 0.5], ["Pt", "2c", 0, 0.5, 0], ["O", "2b", 0, 0, 0.5], ["O", "8i", 0.1392, 0.3571, 0.2495]], "relaxed_in": "r²SCAN", "starting_structure": "a measured one from the Crystallography Open Database"}, "ground_state": {"method": "r²SCAN", "program": "dft", "energy_above_hull_meV_per_atom": 0, "magnetic_order": "ferromagnetic"}, "notes_on_the_results": {"notes": ["At Eu the calculation gives a quadrupole coupling eQVzz of −9.59 mm/s, from Vzz = −7.63 at right angles to c and η = 0.60, with Vzz in 10²¹ V/m².", "No quadrupole coupling is given as a value, since the f shell isn't half full, and this calculation can't be relied on for which of its orbitals are filled.", "No hyperfine field is given, since in our tests at Eu and Gd its contact part was 3 to 8 times the whole measured field.", "The remaining notes are on the crystal's structure and ground state.", "The crystal's structure is within 0.1 Å of space group P4/mbm.", "Its Eu has a moment of about 6 μB, which marks it as trivalent, or nearly so. The real trivalent ion has no moment in its ground state, since its orbital moment, which is left out here, cancels its spin. r²SCAN also puts its one empty majority-spin 4f level at or just above the Fermi level, which closes any real gap or makes it far too narrow.", "r²SCAN puts europium's filled 4f states too high, which often closes a gap, and then makes its magnetic order unreliable. In that functional the crystal's electrons nearly fill whole bands, so the real one may well be a semiconductor."]}, "run_times": {"this_property": ["r²SCAN single point with electric field gradients, 2 runs (18 atoms, spin-polarised): 1.9 min (320 k-points) and 3.5 min (686 k-points) on 16 vCPUs (AMD EPYC)."]}}